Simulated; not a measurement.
{"formula": "Pb8Fe3F24", "space_group": "P-1", "property": "relaxed structure and formation energy", "method": {"name": "r²SCAN+U (U = 2.5 eV on Fe)", "program": "dft", "known_error": "On oxides and halides with a U in our tests, it missed measured formation enthalpies by 0.03 eV per atom and volumes by 1% on average. Its competing phases and elements may have used any of our builds. Put on one zero, their energies agreed within 0.13 meV per atom in nine of ten, but about one magnetic run in fifty ended in another state."}, "notes": ["The values with spin–orbit coupling rest on a further run, with no atom moved and the spins started along c. All the others leave it out. In our tests on four compounds of Pb, formation energies lay 0.12 eV per atom below measured enthalpies on average without the coupling, and 0.03 below with it.", "The hull is built from a list of measured and predicted phases of these elements, in the same method. Most of those were relaxed by a learned potential and then loosely by DFT, which in a few left the potential's cell as it was.", "The energies of the metals with a U, and of O₂, F₂ and Cl₂, each have a shift that is fitted to measured formation enthalpies.", "In our tests on fluorides of Cr and Co, the method favoured the metal's higher valence by about 0.2 eV per metal atom, which bears on the energy above the hull.", "A label such as Pb1 counts that element's sites, in the structure's order.", "The formation energy is relative to fcc Pb, Fe's fitted energy and F₂'s fitted energy.", "Our list of phases has no other structure of this formula, so none was compared.", "In our tests on five chlorides and bromides, the gap in r²SCAN with a U was up to 1.5 eV too narrow. We have tested no fluoride, whose gap may be several eV too narrow.", "r²SCAN+U can choose the wrong magnetic order, or give one to a crystal that really has none."], "caution": "Some of these results are doubtful; see the notes after them.", "structure": {"cell": {"a": 5.61, "b": 9.4, "c": 10.405, "alpha": 74.82, "beta": 74.87, "gamma": 89.54}, "sites": [["Pb", "2i", 0.0882, 0.4359, 0.827], ["Pb", "2i", 0.1767, 0.8983, 0.6444], ["Pb", "2i", 0.2677, 0.3596, 0.4481], ["Pb", "2i", 0.3557, 0.829, 0.2608], ["Fe", "1a", 0, 0, 0], ["Fe", "2i", 0.4534, 0.2516, 0.0927], ["F", "2i", 0.0215, 0.875, 0.4498], ["F", "2i", 0.0367, 0.1402, 0.8165], ["F", "2i", 0.078, 0.6152, 0.3687], ["F", "2i", 0.109, 0.6423, 0.6422], ["F", "2i", 0.1709, 0.3695, 0.0852], ["F", "2i", 0.2677, 0.8751, 0.8991], ["F", "2i", 0.3009, 0.1076, 0.0285], ["F", "2i", 0.2925, 0.1374, 0.2821], ["F", "2i", 0.3984, 0.6241, 0.8247], ["F", "2i", 0.3833, 0.6573, 0.1], ["F", "2i", 0.4271, 0.391, 0.6428], ["F", "2i", 0.4851, 0.1325, 0.5437]], "relaxed_in": "r²SCAN+U (U = 2.5 eV on Fe)", "before_relaxation": {"source": "a measured one from the Crystallography Open Database", "space_group": "P-1", "cell": {"a": 5.601, "b": 9.434, "c": 10.426, "alpha": 74.86, "beta": 74.91, "gamma": 89.62}, "sites": [["Pb", "2i", 0.0886, 0.4383, 0.8296], ["Pb", "2i", 0.1797, 0.8977, 0.6464], ["Pb", "2i", 0.2701, 0.3613, 0.4472], ["Pb", "2i", 0.3598, 0.8299, 0.2634], ["Fe", "1a", 0, 0, 0], ["Fe", "2i", 0.4502, 0.2509, 0.092], ["F", "2i", 0.0209, 0.8767, 0.4482], ["F", "2i", 0.0497, 0.1427, 0.8194], ["F", "2i", 0.0699, 0.613, 0.367], ["F", "2i", 0.1173, 0.6436, 0.6454], ["F", "2i", 0.1682, 0.3625, 0.0876], ["F", "2i", 0.2759, 0.8861, 0.8938], ["F", "2i", 0.2917, 0.0979, 0.0428], ["F", "2i", 0.2967, 0.1403, 0.283], ["F", "2i", 0.4032, 0.6314, 0.8256], ["F", "2i", 0.4032, 0.661, 0.095], ["F", "2i", 0.4298, 0.396, 0.6426], ["F", "2i", 0.4898, 0.1342, 0.5434]]}}, "values": {"formation_energy_eV_per_atom": -2.61, "energy_above_hull_meV_per_atom": 0, "band_gap_eV": 0.97, "gap_is_direct": false, "least_direct_gap_eV": 2.78, "density_g_per_cm3": 7.43, "volume_Å3_per_atom": 14.58, "magnetic_order": "ferrimagnetic", "kind_of_order_is_decided_in_this_method": false, "net_moment_μB_per_formula_unit": 6.0, "formation_energy_with_spin_orbit_eV_per_atom": -2.522, "band_gap_with_spin_orbit_eV": 0.94, "dimensions_of_bonding": 3, "is_polar": false, "nearest_neighbours_Å": {"Fe–F": 1.93, "Pb–F": 2.33}, "neighbours": {"Pb1": "8 F at 2.33 to 2.83 Å [1 more F at 3.30 Å]", "Pb2 and Pb3": "7 F at 2.40 to 2.78 Å [more F from 2.93 Å]", "Pb4": "6 F at 2.38 to 2.59 Å [2 more F at 2.98 to 3.03 Å]", "Fe1": "6 F (2 at 1.98, 2 at 2.10 and 2 at 2.13 Å) [FeF₆ octahedron, angles 86 to 94°]", "Fe2": "6 F at 1.93 to 1.97 Å [FeF₆ octahedron, angles 86 to 99°]", "F1 and F3": "4 Pb at 2.38 to 2.64 Å", "F2": "1 Fe at 1.98 Å and 2 Pb at 2.52 and 2.83 Å", "F4": "3 Pb (1 at 2.33, 1 at 2.45 and 1 at 2.53 Å)", "F5 and F10": "1 Fe at 1.93 to 1.94 Å and 2 Pb at 2.54 to 2.75 Å", "F6": "2 Fe at 1.97 and 2.13 Å (148° apart) and 1 Pb at 2.78 Å", "F7": "2 Fe at 1.95 and 2.10 Å (154° apart)", "F8 and F9": "1 Fe at 1.93 to 1.96 Å and 1 Pb at 2.48 to 2.54 Å (Fe–F–Pb 118 to 154°)", "F11 and F12": "4 Pb at 2.42 to 2.72 Å"}, "shortest_distances_of_other_pairs_Å": {"Pb–Fe": 3.8, "Fe–Fe": 3.93, "Pb–Pb": 3.95}, "lowest_mixture_of_other_formulas": [{"formula": "Pb3Fe2F12", "space_group": "P-1", "share_of_atoms": 0.486, "formation_energy_eV_per_atom": -2.625, "structure_is_from": "the Materials Project"}, {"formula": "PbF2", "space_group": "Fm-3m", "share_of_atoms": 0.429, "formation_energy_eV_per_atom": -2.571, "structure_is_from": "the Materials Project"}, {"formula": "FeF2", "space_group": "P4_2/mnm", "share_of_atoms": 0.086, "formation_energy_eV_per_atom": -2.537, "structure_is_from": "the Materials Project"}], "energy_above_that_mixture_meV_per_atom": -15}, "measured": ["Measured at an unlisted temperature: a = 5.601 Å, b = 9.434 Å, c = 10.426 Å, α = 74.86°, β = 74.91° and γ = 89.62° (Pierrard et al., Journal of Alloys and Compounds 291, 44, 1999; COD 1521764). The relaxed volume is 0.4% smaller. In the measured cell, the relaxed fractional coordinates put every atom within 0.15 Å of its measured place.", "Measured: volume 14.61 Å³/atom (diffraction)."], "notes_on_the_results": {"notes": ["DFT reaches this structure both by itself and after a learned potential has taken the relaxation's first steps. No distortion of lower symmetry was looked for, except any that an order of spins or orbitals brings, so the crystal may be unstable against one.", "Through its 6 to 8 F, each Pb shares a face with 0 to 1 Pb, edges with 3 to 9 Pb, and corners with 2 to 4 Pb and 0 to 5 Fe. Through its 6 F, Fe1 shares corners with 6 Pb and 4 Fe (Fe–F–Fe 148 to 154°). Through its 6 F, Fe2 shares corners with 7 Pb and 2 Fe (Fe–F–Fe 148 to 154°).", "The relaxed crystal is itself among the listed phases, one from the Materials Project, and the Materials Project or the COD lists a sample in its space group.", "The magnetic order is undecided, since the lowest states are too close to rank with confidence.", "Occupations of the d shells' natural orbitals, out of 1 for each spin, with U = 2.5 eV on Fe: Fe1, majority 1.00 × 3, 0.99 × 2 and minority 0.99, 0.10, 0.06, 0.03 × 2; Fe2, majority 1.00, 0.99 × 4 and minority 0.21, 0.20, 0.08 × 3.", "The electrons with a U may settle in several states, and this is the lowest that a search found in this cell.", "The band gap runs from the top of the valence bands at the zone-boundary point k = (0.5, 0.5, 0.5) in the majority spin to the bottom of the conduction bands at the zone-boundary point k = (0, 0, 0.5) in the other. The least direct gap within one spin lies at the zone-boundary point k = (0, 0.5, 0.5). Here k is in the reciprocal axes of the conventional cell."]}, "run_times": {"relaxation_and_ground_state": ["The learned potential PET-OMat, first guess at the structure, which DFT may not use (35 atoms): 14 s on 4 vCPUs (AMD EPYC).", "r²SCAN+U single point, 31 runs: from 11 s (35 atoms, 12 k-points, spin-polarised, light settings) to 97 s (35 atoms, 96 k-points, spin-polarised) on 16 vCPUs (AMD EPYC), summing to 20 min.", "r²SCAN+U search for the lowest filling of the orbitals, 3 runs (35 atoms, 6 k-points, spin-polarised, light settings): 51 s to 1.9 min each on 4 vCPUs (AMD EPYC), summing to 4.7 min.", "r²SCAN+U relaxation, 6 runs (spin-polarised): from 49 s (35 atoms, 20 k-points, 7 steps) to 4.2 min (70 atoms, 48 k-points, 5 steps) on 16 vCPUs (AMD EPYC), summing to 12 min.", "r²SCAN+U single point with band energies, 3 runs (35 atoms, spin-polarised): from 42 s (30 k-points, bands at 19 k-points) to 2.5 min (96 k-points, bands at 172 k-points) on 16 vCPUs (AMD EPYC), summing to 4.9 min.", "r²SCAN+U+SOC single point with band energies (35 atoms, 30 k-points, bands at 19 k-points): 1.8 min on 16 vCPUs (AMD EPYC).", "Together these used 11 vCPU-hours."]}}